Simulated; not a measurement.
{"formula": "Sc4CoPt2Zn", "space_group": "R-3m", "property": "magnetic ground state among collinear orders", "method": {"name": "r²SCAN", "program": "dft", "known_error": "On metals of V to Ni other than oxides and halides in our tests, it told rightly whether a magnet has a net moment or is an antiferromagnet in 82 of 96, made strong magnets' net moments 14% too large on average, and gave moments to 13 of 22 that have no magnetic order. Its competing phases and elements may have used any of our builds. Put on one zero, their energies agreed within 0.13 meV per atom in nine of ten, but about one magnetic run in fifty ended in another state."}, "notes": ["The moments are spins alone, and a site's is that within a sphere whose radius is about 0.4 of its atom's shortest bond.", "A label such as Sc1 counts that element's sites, in the structure's order.", "The values with spin–orbit coupling rest on a further run, with no atom moved and the spins started along c. All the others leave it out.", "r²SCAN puts the magnetic metals Cr, Fe and Co too low in energy beside many of their compounds, so one that has been made can seem unstable, most of all where that element is among its competing phases.", "Plain r²SCAN's moments in the antiferromagnetic metals that we tested were about right where the measured ones are large, but 1 to 2 μB too high where those are about 2 μB or less. Plain r²SCAN also gives moments, small or large, to many metals that have no magnetic order."], "caution": "Some of these results are doubtful; see the notes after them.", "structure": {"cell": {"a": 4.611, "c": 22.648}, "sites": [["Sc", "6c", 0, 0, 0.122], ["Sc", "6c", 0, 0, 0.3725], ["Co", "3a", 0, 0, 0], ["Pt", "6c", 0, 0, 0.2497], ["Zn", "3b", 0, 0, 0.5]], "relaxed_in": "r²SCAN", "starting_structure": "a calculated one from the Alexandria database"}, "values": {"magnetic_order": "antiferromagnetic", "kind_of_order_is_decided_in_this_method": true, "net_moment_μB_per_formula_unit": 0.0, "site_moments_μB": {"Sc1": [0.03, -0.03], "Co": [1.6, -1.6], "Zn": [0.03, -0.03]}, "with_spin_orbit": {"sizes_of_spin_moments_μB": {"Co": 1.61}}, "without_it_on_the_same_k_points": {"sizes_of_spin_moments_μB": {"Co": 1.6}}, "list_of_orders": [{"order": "the ground state's order (spins opposed in 2/3 of the Co–Co pairs at 4.61 Å and 2/3 at 8.00 Å)", "energy_meV_per_magnetic_atom": -7.4}, {"order": "parallel spins", "energy_meV_per_magnetic_atom": 0}, {"order": "spins opposed in 1/3 of the Co–Co pairs at 4.61 Å and 2/3 at 8.00 Å", "energy_meV_per_magnetic_atom": 16.5}, {"order": "spins opposed in none of the Co–Co pairs at 4.61 Å and all at 8.00 Å", "energy_meV_per_magnetic_atom": 18.2}]}, "ground_state": {"method": "r²SCAN", "program": "dft", "energy_above_hull_meV_per_atom": 5}, "notes_on_the_results": {"notes": ["By their coarse meshes of k-points, the list's energies can be several meV off.", "Spins are opposed in 2/3 of the Co–Co pairs at 4.61 Å. The spins form alternating (012) layers, 3.8 Å apart.", "This is the lowest state found from six collinear starts. The list's distances and energies, per Co, are from rougher runs with fewer k-points, on the structure relaxed from parallel spins. With the full k-points, and relaxed only where that promised a gain, this state lies 9.2 meV per Co below parallel spins. Relaxing this order promised next to no gain, so its structure is the one to which the parallel start relaxed. The list leaves out further states, from +20 up."]}}